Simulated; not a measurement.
{"formula": "KCrOsO6", "space_group": "P312", "property": "band gap", "method": {"name": "HSE06, without phonons or spin–orbit coupling, but for the values that name the coupling", "program": "dft", "known_error": "In our tests on 44 magnetic insulators of 3d metals, HSE06 missed the measured gap, mostly an edge of absorption, by 0.7 eV on average, and was usually too wide."}, "notes": ["Whether the gap is direct is judged in the zone of the magnetic cell, which is twice as large as the crystal's primitive cell and folds its bands.", "HSE06 can hold up moments and open a false gap in a compound that is really a metal, as many with one d electron or a mixed valence are.", "That is with the moments along c, and is only an estimate, since a magnet's band edges may be other states in the two methods.", "The remaining notes are on the crystal's structure and ground state.", "r²SCAN can choose the wrong magnetic order, or give one to a crystal that really has none."], "caution": "The crystal's structure or ground state is in some doubt; see the notes after the results.", "structure": {"cell": {"a": 5.107, "c": 5.852}, "sites": [["K", "1a", 0, 0, 0], ["Cr", "1d", "1/3", "2/3", 0.5], ["Os", "1f", "2/3", "1/3", 0.5], ["O", "6l", 0.3933, 0.0083, 0.6778]], "relaxed_in": "r²SCAN", "starting_structure": "a calculated one from the Alexandria database"}, "values": {"band_gap_eV": 1.22, "gap_type": "indirect", "least_direct_gap_eV": 1.34, "band_gap_with_spin_orbit_eV": 1.14}, "ground_state": {"method": "r²SCAN", "program": "dft", "energy_above_hull_meV_per_atom": 99, "band_gap_eV": 0.32, "band_gap_with_spin_orbit_eV": 0.24, "magnetic_order": "antiferromagnetic", "kind_of_order_is_decided_in_this_method": false}, "notes_on_the_results": {"notes": ["The gap with spin–orbit coupling is HSE06's, less the 0.08 eV that the coupling takes from the gap in r²SCAN on this structure.", "The coupling changes the ground state's gap by at most a third, and on average narrows its direct gaps by under a third of the least one, so the bands are taken not to be inverted by it.", "The remaining notes are on the crystal's structure and ground state.", "The magnetic order is undecided, since the states that were compared may fill their orbitals differently.", "In its magnetic order, a distortion strains the crystal by up to 0.3% and shifts atoms by up to 0.01 Å, which is averaged out in the structure that is given."]}, "run_times": {"this_property": ["HSE06 single point with band energies (18 atoms, 36 k-points, bands at 7 k-points, spin-polarised): 80 s on 16 vCPUs (Intel Xeon)."]}}